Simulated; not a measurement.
{"formula": "ThPu2N4", "space_group": "Cmcm", "property": "electric field gradients and quadrupole couplings", "method": {"name": "r²SCAN", "program": "dft", "known_error": "In our tests on 74 crystals, none a known magnet or with a U, 83 quadrupole couplings lay typically 10% from the measured ones, but small ones can be far off, and in four salts with nearly degenerate d orbitals Fe's Mössbauer splittings were mostly 1.6 to 3 times too large."}, "notes": ["The gradients are for atoms at rest. Vzz is the tensor's principal value of largest size. A coupling is the size of eQVzz/h, for the isotope's tabulated quadrupole moment Q (Stone, IAEA, INDC(NDS)-0833, 2021). A site's number counts its element's sites in the structure's order.", "Spin–orbit coupling is left out, which can move the gradients at and beside Th and Pu. In our tests it moved some heavy elements' by next to nothing, and Bi's in Bi₂Se₃ by over half.", "We haven't compared a gradient at Th with measurement, so the known error doesn't cover it.", "The gradients are those of the magnetic state, whose order, uneven filling of the orbitals or slight distortion can give a site a gradient or an asymmetry that the structure's symmetry forbids. Where it makes a site's atoms differ, the largest is given. An NQR line leaves out the hyperfine field of that order, which would split it.", "The remaining notes are on the crystal's structure and ground state.", "A partly filled 5f shell has several states in r²SCAN, and a calculation can end in one that is up to 0.1 eV per atom above the lowest, with another gap and another ranking of the magnetic orders. In our tests, r²SCAN's volumes for metals with moments on plutonium ran from 6% too small to 10% too large.", "The ground state's moments on plutonium are the spins alone, without the orbital moments that spin–orbit coupling brings. The real moments on plutonium, and their order, may be quite different, and in many such metals they vanish.", "DFT can miss strong correlation in the 5f bands of plutonium, so the real states at the Fermi level may be quite different.", "r²SCAN can give a metal moments that are too large, or that the real one lacks, and can choose the wrong order."], "caution": "Some of these results are doubtful; see the notes after them.", "values": {"sites": {"Th": {"Vzz_1e21_V_per_m2": -36.4, "asymmetry": 0.39, "isotope": "229Th", "quadrupole_coupling_size_MHz": 2735, "highest_NQR_line_MHz": 797}, "Pu": {"Vzz_1e21_V_per_m2": null}, "N1": {"Vzz_1e21_V_per_m2": 2.65, "asymmetry": 0.43, "Vzz_axis": "at 88° to its shortest bond (to Pu)", "isotope": "14N", "quadrupole_coupling_size_MHz": 1.31, "highest_NQR_line_MHz": 1.12}, "N2": {"Vzz_1e21_V_per_m2": -0.55, "asymmetry": 0.7, "Vzz_axis": "along a", "isotope": "14N", "quadrupole_coupling_size_MHz": 0.271, "highest_NQR_line_MHz": 0.25}, "N3": {"Vzz_1e21_V_per_m2": -0.76, "asymmetry": 0.32, "Vzz_axis": "towards a neighbouring Pu", "isotope": "14N", "quadrupole_coupling_size_MHz": 0.375, "highest_NQR_line_MHz": 0.312}}}, "structure": {"cell": {"a": 3.441, "b": 11.52, "c": 10.792}, "sites": [["Th", "4c", 0, 0.1119, 0.25], ["Pu", "8f", 0, 0.3685, 0.0699], ["N", "4a", 0, 0, 0], ["N", "4c", 0, 0.4676, 0.25], ["N", "8f", 0, 0.2782, 0.6113]], "relaxed_in": "r²SCAN", "starting_structure": "a calculated one from the Alexandria database"}, "ground_state": {"method": "r²SCAN", "program": "dft", "energy_above_hull_meV_per_atom": 3, "magnetic_order": "ferromagnetic"}, "notes_on_the_results": {"notes": ["In 10²¹ V/m², Vzz comes out as −40.5 (asymmetry 0.43) at Pu. That isn't given as a value, since the f shell may be partly filled, and this calculation can't be relied on for which of its orbitals are filled.", "By Löwdin's projections, N1's p orbital along the axis of Vzz holds 1.29 electrons, and the two across it 1.36 each on average; N2's p orbital along the axis of Vzz holds 1.35 electrons, and the two across it 1.32 each on average; N3's p orbital along the axis of Vzz holds 1.33 electrons, and the two across it 1.33 each on average. These counts move charge from anions to cations, so they compare only between sites with like neighbours, and to about 0.03 electron. In our tests an imbalance of under 0.2 electron followed the gradient poorly.", "At Th, a coarser mesh of k-points may change the gradient by up to a quarter, or by 0.04 × 10²¹ V/m² where it is small.", "The remaining notes are on the crystal's structure and ground state.", "The ground state's bands, in r²SCAN, touch or overlap only slightly, and that functional can close a real gap.", "Spin–orbit coupling takes the ground state's density of states at the Fermi level from 0.13 to 0.19 per eV per atom."]}, "run_times": {"this_property": ["r²SCAN single point with electric field gradients, 2 runs (14 atoms, spin-polarised): 55 s (450 k-points) and 5.2 min (900 k-points) on 16 vCPUs.", "r²SCAN single point (14 atoms, 576 k-points, spin-polarised): 3.5 min on 16 vCPUs (Intel Xeon).", "Together these used 2.6 vCPU-hours."]}}